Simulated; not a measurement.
{"formula": "Ir2CuGa", "space_group": "Fm-3m", "property": "plasma frequency and Fermi velocity", "method": {"name": "r²SCAN", "program": "The DFT code and BoltzTraP2 26.3.1", "known_error": "In our tests on 28 metals, its plasma frequencies missed the measured ones by 13% in the median and were mostly too high, most of all in the magnets Fe and FeSn, at 1.7 and 2.6 times the measured."}, "notes": ["BoltzTraP2 interpolated the bands from 328 irreducible k-points. The sums over the Fermi surface are at 300 K, without spin–orbit coupling. The plasma frequency is Drude's, unscreened. All electrons are taken to have one mean free path λ, which isn't calculated. Correlations that make electrons heavier are left out."], "structure": {"cell": {"a": 5.973}, "sites": [["Ir", "8c", 0.25, 0.25, 0.25], ["Cu", "4a", 0, 0, 0], ["Ga", "4b", 0.5, 0.5, 0.5]], "relaxed_in": "r²SCAN", "starting_structure": "a calculated one from the Alexandria database"}, "values": {"plasma_frequency_eV": 6.32, "rms_fermi_velocity_1e5_m_per_s": 4.61, "resistivity_times_mean_free_path_1e-16_ohm_m2": 6.76}, "ground_state": {"method": "r²SCAN", "program": "dft", "energy_above_hull_meV_per_atom": 75, "magnetic_order": "none"}, "notes_on_the_results": {"notes": ["On their own k-mesh, these sums have 0.96 states per eV and atom at the Fermi level."]}, "run_times": {"this_property": ["r²SCAN single point with band energies, 5 runs (4 atoms, 9×9×9 k-mesh): from 7 s (bands at 56 k-points) to 11 s (bands at 320 k-points) on 4 vCPUs (AMD EPYC), summing to 41 s.", "BoltzTraP2, band interpolation and Boltzmann transport, 3 runs (4 atoms, 6 bands): from 16 s (328 irreducible k-points) to 19 s (56 irreducible k-points) on 4 vCPUs (AMD EPYC), summing to 52 s.", "Together these used 6.2 vCPU-minutes."]}}